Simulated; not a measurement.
{"formula": "Sr2CoO2Cl2", "space_group": "I4/mmm", "property": "band gap and magnetic moments under pressure", "method": {"name": "r²SCAN+U (U = 2.3 eV on Co), from cells of slightly less and more volume with the shape and atoms relaxed, at 0 K", "program": "dft", "known_error": "In our tests of r²SCAN on nine mostly stiff crystals without moments, the gap's dE/d ln V was on average 1.0 eV from the measured one and its dE/dP 7 meV per GPa, though a soft crystal's error per GPa can be many times that, and those tests say nothing of a magnet's slopes."}, "notes": ["The remaining notes are on the crystal's structure and ground state.", "In our tests on oxides, the gap in r²SCAN with a U missed measured ones by 0.5 eV on average, and was about as often too wide as too narrow.", "r²SCAN+U can choose the wrong magnetic order, or give one to a crystal that really has none."], "caution": "Some of these results are doubtful; see the notes after them.", "values": {"gap_slope_with_pressure_meV_per_GPa": -14.0, "gap_slope_with_log_volume_eV": 0.81, "least_direct_gap_slope_with_log_volume_eV": 0.7, "log_moment_slope_with_log_volume": 0.04, "hydrostatic_bulk_modulus_GPa": 58.3}, "structure": {"cell": {"a": 4.057, "c": 15.214}, "sites": [["Sr", "4e", 0, 0, 0.3927], ["Co", "2a", 0, 0, 0], ["O", "4c", 0, 0.5, 0], ["Cl", "4e", 0, 0, 0.1799]], "relaxed_in": "r²SCAN+U (U = 2.3 eV on Co)", "starting_structure": "a calculated one from the Materials Project"}, "ground_state": {"method": "r²SCAN+U", "program": "dft", "energy_above_hull_meV_per_atom": 0, "band_gap_eV": 2.88, "magnetic_order": "antiferromagnetic"}, "notes_on_the_results": {"notes": ["With 2% less and more volume (steps of 0.02 in ln V), and the shape and atoms relaxed, in the same magnetic order, the pressure changes by +1.28 and −1.05 GPa, which is a bulk modulus of 58.3 GPa. Each 1% of volume changes a by 0.17% and c by 0.67%.", "The r²SCAN+U gap changes by −17 meV when squeezed and by +16 meV when stretched, so dE/d ln V is 0.81 eV and dE/dP is −14.0 meV per GPa.", "The least direct gap changes by −14 meV when squeezed and by +14 meV when stretched, so its dE/d ln V is 0.70 eV and its dE/dP is −12.0 meV per GPa.", "The integral of the spin density's size, which is 0.40 μB per atom, changes by −0.08% when squeezed and by +0.08% when stretched, so d ln m/d ln V is 0.04.", "A slope of under 1 eV in the volume is within the method's error, so even its sign is unsure."]}, "run_times": {"this_property": ["r²SCAN+U relaxation in a fixed cell, 8 runs (14 atoms, 160 k-points, spin-polarised): from 14 s to 27 s (both of those: 4 steps) on 16 vCPUs (AMD EPYC), summing to 2.4 min.", "r²SCAN+U single point with band energies, 3 runs (14 atoms, 160 k-points, bands at 36 k-points, spin-polarised): 12 to 16 s each on 16 vCPUs (AMD EPYC), summing to 40 s.", "Together these used 48 vCPU-minutes."]}}